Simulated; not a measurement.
{"formula": "Ca4Bi2O", "space_group": "I4/mmm", "property": "point defect", "of": {"defect": "interstitial Ca"}, "method": {"name": "HSE06 supercell at one k-point, with the atoms held where r²SCAN+rVV10 left them after a search in PBEsol, and corrected for its size", "program": "VASP 6.6.1, with our DFT code for the band gap and the permittivities, and pydefect 0.10.1 for the correction", "known_error": "This sort of defect wasn't checked systematically, but donors' levels deeper than 0.1 eV were 0.3 eV from measured ones on average, and anion vacancies' 0.5 eV."}, "notes": ["Charges from +2 to 0 were calculated, in a supercell of 49 atoms whose images lie 10.5 Å apart. There, at one mean-value k-point, away from Γ, VASP relaxed six defect structures with PBEsol, and then, with r²SCAN+rVV10, the best at each charge that the defect held. A relaxation stops, often at its first step in the second functional, once it is predicted to gain under 4 meV more in the first or 8 meV in the second, and that gain is counted. One that runs out of steps may have up to 50 meV left. The size correction (after Kumagai and Oba) uses a static permittivity of 18 to 44 by axis.", "Only its likeliest places were calculated, so a lower one may have been missed. Only the nearest neighbours are listed, so longer bonds may be left out.", "A shallow level's depth isn't the hybrid's own, since the model takes its mass and permittivity from the study in r²SCAN.", "The remaining notes are on the crystal's structure and ground state.", "Without spin–orbit coupling, the gap in r²SCAN+rVV10 of a compound of Pb, Bi or Po can be far wider than the real one, as it is in PbTe and Bi₂Te₃.", "With spin–orbit coupling a gap in r²SCAN+rVV10 is usually too narrow, so it needn't be nearer the real one than the gap without."], "caution": "Some of these results are doubtful; see the notes after them.", "values": {"host_band_gap_eV": 1.43, "stable_charges": [2, 1, 0], "further_charges_may_be_stable": true, "transition_levels": [{"charges": "+2/+1", "above_valence_band_eV": 1.4, "below_conduction_band_eV": 0.02, "kind": "shallow donor"}, {"charges": "+1/0", "above_valence_band_eV": 1.43, "below_conduction_band_eV": 0.0, "kind": "shallow donor"}]}, "structure": {"cell": {"a": 4.715, "c": 16.432}, "sites": [["Ca", "4c", 0, 0.5, 0], ["Ca", "4e", 0, 0, 0.1632], ["Bi", "4e", 0, 0, 0.3594], ["O", "2a", 0, 0, 0]], "relaxed_in": "r²SCAN+rVV10", "starting_structure": "a calculated one from the Materials Project"}, "ground_state": {"method": "r²SCAN+rVV10", "program": "our DFT code", "energy_above_hull_meV_per_atom": 0, "magnetic_order": "none"}, "notes_on_the_results": {"notes": ["VASP then ran HSE06 on two of the defect's structures and on the perfect cell, with the atoms held. Those are the states that were stable in r²SCAN or might become so, and the hybrid hasn't tested any other charge. The valence-band top is the perfect cell's highest level, moved by r²SCAN's step from its k-point to the true top, and the gap of 1.4 eV is HSE06's by our DFT code. These values leave out spin–orbit coupling, which narrows the ground state's gap by 0.52 eV.", "As the Fermi level rises through the gap, the defect's charge goes from +2 to +1, then 0. (+2/+1) is shallow: no deeper state of its electron was found, and a hydrogen-like model with a calculated band mass of 0.26 free-electron masses binds it by roughly 0.024 eV. (+1/0) is shallow: no deeper state of its electron was found, and a hydrogen-like model with a calculated band mass of 0.26 free-electron masses binds it by under 0.01 eV. No negative state was found to be stable in the gap.", "Counting from the valence-band top, the study from r²SCAN+rVV10's energies, in the same gap, has (+2/+1) shallow, about 0.024 eV from the conduction-band bottom by a hydrogen-like model; (+1/0) shallow, under 0.01 eV from the conduction-band bottom by a hydrogen-like model.", "At a charge of +2, it has 4 Bi at 2.99 Å and 4 Ca at 3.14 to 3.17 Å.", "In HSE06 some of the charge is in a band at a charge of +1, so that state is left out.", "No run was made at a negative charge, since the search stops where PBEsol shows no level of the defect's own for more electrons, so such a state isn't ruled out.", "These further numbers aren't settled. A state at a charge of +1 isn't counted, since some of the charge is in a band. If it is counted, then by HSE06's own states, at +2 and +1, (+2/+1) lies 0.04 eV below the conduction-band bottom. The energy of so spread an electron depends on the cell. At its one k-point, the perfect crystal's lowest empty level lies 0.42 eV above the conduction-band bottom, and the electron gains up to 0.10 eV by exchange with itself."]}, "run_times": {"this_property": ["Our DFT code, r²SCAN single point, 2 runs (7 atoms): 5 s (75 k-points) and 6 s (243 k-points) on 4 vCPUs (AMD EPYC).", "Our DFT code, r²SCAN single point with band energies, 4 runs (7 atoms): from 5 s (75 k-points, bands at 12 k-points) to 8 s (75 k-points, bands at 39 k-points) on 4 vCPUs (AMD EPYC), summing to 25 s.", "Our DFT code, HSE06 single point with band energies (7 atoms, 147 k-points, bands at 3 k-points): 61 s on 16 vCPUs (AMD EPYC).", "Our DFT code, r²SCAN DFPT Γ-point phonons, permittivity and Born charges with their ground state (7 atoms, 147 k-points, 1,176-point k-mesh for the density and further k-points of its own for the field's response): 82 s on 16 vCPUs (AMD EPYC).", "Our DFT code, r²SCAN DFPT Γ-point phonons with their ground state (7 atoms, 512 k-points): 41 s on 16 vCPUs (AMD EPYC).", "pydefect, finite-size charge corrections, 7 runs: 2 to 3 s each on 4 vCPUs (AMD EPYC), summing to 17 s.", "Its runs, timed or not, include those on the perfect crystal, and the semilocal search for the defect's structures."]}}